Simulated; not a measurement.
{"formula": "Al2Se3", "space_group": "Cc", "property": "point defect", "of": {"defect": "Al on Se's site", "site": ["Se", "4a", 0.1457, 0.2542, 0.8877]}, "method": {"name": "HSE06 supercell at one k-point, with the atoms held where r²SCAN+rVV10 left them after a search in PBEsol, and corrected for its size", "program": "VASP 6.6.1, with our DFT code for the band gap and the permittivities, and pydefect 0.10.1 for the correction"}, "notes": ["Charges from +3 to −3 were calculated, in a supercell of 50 atoms whose images lie 10.8 Å apart. There, at one mean-value k-point, away from Γ, VASP relaxed 25 defect structures with PBEsol, and then, with r²SCAN+rVV10, the best at each charge that the defect held. A relaxation stops, often at its first step in the second functional, once it is predicted to gain under 4 meV more in the first or 8 meV in the second, and that gain is counted. One that runs out of steps may have up to 50 meV left. The size correction (after Kumagai and Oba) uses a static permittivity of 7.6 to 8.9 by axis. Of three sites it is on the one that is lowest at a charge of −3, by 0.11 and 0.98 eV in PBEsol. Its other charges were started only there, and on another site its levels may differ.", "VASP then ran HSE06 on six of the defect's structures and on the perfect cell, with the atoms held. Those are the states that were stable in r²SCAN or might become so, and the hybrid hasn't tested any other charge. The valence-band top is the perfect cell's highest level, moved by r²SCAN's step from its k-point to the true top, and the gap of 3.0 eV is HSE06's by our DFT code.", "The remaining notes are on the crystal's structure and ground state.", "A crystal with this formula and space group has been made, but this one began from another, predicted structure, and needn't have the same arrangement of atoms.", "The gap in r²SCAN+rVV10 is typically 20 to 30% too narrow, by our tests."], "caution": "Some of these results are doubtful; see the notes after them.", "values": {"host_band_gap_eV": 2.97, "stable_charges": [3, 2, 1, 0, -1], "further_charges_may_be_stable": true, "transition_levels": [{"charges": "+3/+2", "above_valence_band_eV": 0.5, "below_conduction_band_eV": 2.47}, {"charges": "+2/+1", "above_valence_band_eV": 0.71, "below_conduction_band_eV": 2.26}, {"charges": "+1/0", "above_valence_band_eV": 1.43, "below_conduction_band_eV": 1.54}, {"charges": "0/-1", "above_valence_band_eV": 1.57, "below_conduction_band_eV": 1.39}]}, "structure": {"cell": {"a": 6.68, "b": 11.725, "c": 6.656, "beta": 108.64}, "sites": [["Al", "4a", 0, 0.0847, 0], ["Al", "4a", 0.0314, 0.2525, 0.5026], ["Se", "4a", 0.1352, 0.4152, 0.3644], ["Se", "4a", 0.1457, 0.2542, 0.8877], ["Se", "4a", 0.1586, 0.0792, 0.3837]], "relaxed_in": "r²SCAN+rVV10", "starting_structure": "a calculated one from the Alexandria database"}, "ground_state": {"method": "r²SCAN+rVV10", "program": "our DFT code", "energy_above_hull_meV_per_atom": 5, "magnetic_order": "none"}, "notes_on_the_results": {"notes": ["As the Fermi level rises through the gap, the defect's charge seems to go from +3 to +2, then +1, then 0, then −1. (+3/+2) lies 0.50 eV above the valence-band top and 2.47 eV below the conduction-band bottom. (+2/+1) lies 0.71 eV above the valence-band top and 2.26 eV below the conduction-band bottom. (+1/0) lies 1.43 eV above the valence-band top and 1.54 eV below the conduction-band bottom. (0/−1) lies 1.57 eV above the valence-band top and 1.39 eV below the conduction-band bottom.", "Counting from the valence-band top, the study from r²SCAN+rVV10's energies, in the same gap, has (+3/+2) at 0.44 eV; (+2/+1) at 0.72 eV; (+1/0) at 1.33 eV; (0/−1) at 1.64 eV.", "At a charge of −1, it has 3 Al at 2.50 to 2.59 Å and 1 Se at 2.75 Å, where Se had 3 Al at 2.44 Å, and lies 0.5 Å off the site. At a charge of 0, with one unpaired electron and 65% of the atoms' spin on three Al and one Se, it has 3 Al at 2.54 to 2.79 Å and 1 Se at 2.63 Å, where Se had 3 Al at 2.44 Å, and lies 0.6 Å off the site. At a charge of +1, it has 3 Se at 2.56 to 2.84 Å and 2 Al at 2.58 to 3.11 Å, where Se had 3 Al at 2.44 Å (of which 1 Al is now 3.51 Å away), and lies 1.5 Å off the site, and one Se atom has moved 1.0 Å towards the defect's site. At a charge of +2, with one unpaired electron and 69% of the atoms' spin on three Al and two Se, it has 2 Se at 2.57 Å and 2 Al at 2.75 to 2.80 Å, where Se had 3 Al at 2.44 Å (of which 1 Al is now 4.89 Å away), and lies 1.3 Å off the site, and one Al atom has moved 1.6 Å away from the defect's site. At a charge of +3, it has 3 Se at 2.48 to 2.87 Å and 1 Al at 2.79 Å, where Se had 3 Al at 2.44 Å (of which 2 Al are now 3.99 to 4.88 Å away), and lies 1.7 Å off the site, and one Al atom has moved 1.5 Å away from the defect's site.", "No charge more positive than +3 was calculated, though it may reach one, so a level may be missing. Only the nearest neighbours are listed, so longer bonds may be left out.", "The study in r²SCAN has these doubts, which the hybrid hasn't tested. A separate search, for the crystal's doping limits, found this defect lower, with a formation energy at the valence-band top of −0.68 eV at a charge of +3, −0.27 eV at +2 and 0.34 eV at +1, though perhaps on another site. So a stable charge or a level may be missing or wrong here.", "The charges +2 and 0 are stable by 0.10 eV at most, which is within this method's error, so they may not all be stable. HSE06 often makes so wide a gap too narrow, by a few tenths of an eV or, in the widest, by over 2 eV, so levels may lie further from one edge or both than is given, and one just inside the true gap may be missed.", "The remaining notes are on the crystal's structure and ground state.", "The crystal lies 5 meV per atom above another structure of this formula, one built by analogy with a form of GaCrSe₃, in space group Pnma."], "on_the_method": {"known_error": "This sort of defect wasn't checked systematically, but donors' levels deeper than 0.1 eV were 0.3 eV from measured ones on average, and anion vacancies' 0.5 eV."}}, "run_times": {"this_property": ["Our DFT code, r²SCAN single point, 2 runs (10 atoms): 12 s (36 k-points) and 28 s (180 k-points) on 4 vCPUs (AMD EPYC).", "Our DFT code, r²SCAN single point with band energies (10 atoms, 36 k-points, bands at 97 k-points): 10 s on 16 vCPUs (AMD EPYC).", "Our DFT code, r²SCAN single point with band energies, 2 runs (10 atoms): 12 s (36 k-points, bands at 11 k-points) and 21 s (80 k-points, bands at 4 k-points) on 4 vCPUs.", "Our DFT code, HSE06 single point (10 atoms, 36 k-points): 47 s on 16 vCPUs (Intel Xeon).", "Our DFT code, r²SCAN DFPT Γ-point phonons, permittivity and Born charges with their ground state (10 atoms, 4×4×4 k-mesh, further k-points of its own for the field's response): 72 s on 16 vCPUs (Intel Xeon).", "pydefect, finite-size charge corrections, 39 runs: 2 to 3 s each on 4 vCPUs (AMD EPYC), summing to 96 s.", "Its runs, timed or not, include those on the perfect crystal, and the semilocal search for the defect's structures."]}}